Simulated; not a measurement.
{"formula": "Ta5Fe3", "space_group": "P6_3/mcm", "property": "relaxed structure and formation energy", "method": {"name": "r²SCAN", "program": "our DFT code", "known_error": "On magnetic metals in our tests, it missed measured formation enthalpies by 0.08 eV per atom and volumes by 2% on average. Its competing phases and elements may have used any of our builds. Put on one zero, their energies agreed within 0.13 meV per atom in nine of ten, but about one magnetic run in fifty ended in another state."}, "notes": ["A learned potential took the relaxation's first steps, and DFT finished it. No distortion of lower symmetry was looked for, except any that an order of spins or orbitals brings, so the crystal may be unstable against one.", "The values with spin–orbit coupling rest on a further run, with no atom moved and the spins started along c. All the others leave it out. In our tests on six compounds, our DFT code and VASP differed by 0.01 eV per atom on average in the coupling's effect on the formation energy.", "The hull is built from a list of measured and predicted phases of these elements, in the same method. Most of those were relaxed by a learned potential and then loosely by DFT, which in a few left the potential's cell as it was.", "In our tests the cohesive energies of 22 transition metals missed by 0.4 eV per atom on average, and a compound carries its elements' errors in proportion.", "The states at the Fermi level are averaged over about 0.1 eV.", "A label such as Ta1 counts that element's sites, in the structure's order.", "The formation energy is relative to bcc Ta and ferromagnetic bcc Fe.", "Our list of phases has no other structure of this formula, so none was compared.", "r²SCAN puts the magnetic metals Cr, Fe and Co too low in energy beside many of their compounds, so one that has been made can seem unstable, most of all where that element is among its competing phases. In our tests, the formation energies of CoSb, Co₂P, Zr₂Co, HfCo₂, FeGe, FeSi and Cr₃Si lay about 0.1 to 0.2 eV per atom above measured ones, but those of Pt's alloys with Cr or Fe (CrPt₃, FePt, FePt₃ and Fe₃Pt) lay about as far below.", "r²SCAN can give a metal moments that are too large, or that the real one lacks, and can choose the wrong order."], "caution": "Some of these results are doubtful; see the notes after them.", "values": {"formation_energy_eV_per_atom": 0.09, "energy_above_hull_meV_per_atom": 165, "cohesive_energy_eV_per_atom": 6.63, "band_gap_eV": 0.0, "states_at_fermi_level_per_eV_per_atom": 0.9, "unenhanced_sommerfeld_coefficient_mJ_per_K2_per_mol_of_atoms": 2.12, "density_g_per_cm3": 14.42, "volume_Å3_per_atom": 15.44, "magnetic_order": "ferrimagnetic", "kind_of_order_is_decided_in_this_method": true, "net_moment_μB_per_formula_unit": 0.03, "formation_energy_with_spin_orbit_eV_per_atom": 0.079, "band_gap_with_spin_orbit_eV": 0.0, "states_at_fermi_level_with_spin_orbit_per_eV_per_atom": 0.88, "dimensions_of_bonding": 3, "is_polar": false, "nearest_neighbours_Å": {"Ta–Ta": 2.58, "Ta–Fe": 2.6}, "neighbours": {"Ta1": "8 Ta (2 at 2.58 and 6 at 3.16 Å) and 6 Fe at 2.61 Å", "Ta2": "5 Fe (2 at 2.60, 1 at 2.66 and 2 at 2.84 Å) and 10 Ta (2 at 3.11, 4 at 3.14 and 4 at 3.16 Å)", "Fe": "9 Ta at 2.60 to 2.84 Å and 2 Fe at 2.96 Å"}, "lowest_mixture_of_other_formulas": [{"formula": "Ta7Fe6", "space_group": "R-3m", "share_of_atoms": 0.812, "formation_energy_eV_per_atom": -0.089, "structure_is_from": "the Materials Project"}, {"formula": "Ta", "space_group": "P-42_1m", "share_of_atoms": 0.188, "formation_energy_eV_per_atom": -0.01, "lies_below_the_elements_reference": true, "structure_is_from": "the Materials Project"}], "energy_above_that_mixture_meV_per_atom": 165}, "structure": {"cell": {"a": 7.438, "c": 5.156}, "sites": [["Ta", "4d", "1/3", "2/3", 0], ["Ta", "6g", 0.2412, 0, 0.25], ["Fe", "6g", 0.5984, 0, 0.25]], "relaxed_in": "r²SCAN", "before_relaxation": {"source": "a calculated one from the Alexandria database", "space_group": "P6_3/mcm", "cell": {"a": 7.452, "c": 5.142}, "sites": [["Ta", "4d", "1/3", "2/3", 0], ["Ta", "6g", 0.2427, 0, 0.25], ["Fe", "6g", 0.5987, 0, 0.25]]}}, "notes_on_the_results": {"notes": ["In its magnetic order, a distortion strains the crystal by up to 0.4% and shifts atoms by up to 0.02 Å, which is averaged out in the structure that is given."]}, "run_times": {"relaxation_and_ground_state": ["The learned potential PET-OMat, first guess at the structure, which DFT may not use (16 atoms): 13 s on 4 vCPUs (AMD EPYC).", "Our DFT code, r²SCAN single point, 9 runs (16 atoms): from 12 s (200 k-points, light settings) to 75 s (175 k-points, spin-polarised, light settings) on 4 vCPUs (Intel Xeon), summing to 4.6 min.", "Our DFT code, r²SCAN single point, 21 runs (spin-polarised): from 8 s (16 atoms, 175 k-points, light settings) to 7.1 min (32 atoms, 126 k-points, light settings) on 16 vCPUs, summing to 29 min.", "Our DFT code, r²SCAN relaxation, 9 runs: from 20 s (16 atoms, 490 k-points, 4 steps) to 5.5 min (16 atoms, 200 k-points, spin-polarised, 9 steps) on 16 vCPUs, summing to 11 min.", "Our DFT code, r²SCAN single point, 3 runs (16 atoms, spin-polarised): from 72 s (175 k-points, light settings) to 4.9 min (45 k-points) on 4 vCPUs (Intel Xeon), summing to 7.6 min.", "Our DFT code, r²SCAN single point with band energies (16 atoms, 480 k-points, bands at 166 k-points, spin-polarised): 87 s on 16 vCPUs (Intel Xeon).", "Our DFT code, r²SCAN single point with density of states (16 atoms, 90 k-points, 720-point k-mesh for the density of states, spin-polarised): 65 s on 16 vCPUs (Intel Xeon).", "Our DFT code, r²SCAN+SOC single point with density of states (16 atoms, 90 k-points, 720-point k-mesh for the density of states): 4.6 min on 16 vCPUs (Intel Xeon).", "Together these used 14 vCPU-hours."]}}